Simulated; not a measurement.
{"formula": "In2VTe4", "space_group": "P-3m1", "property": "orbital make-up of the electronic states", "method": {"name": "r²SCAN+rVV10, with Löwdin's projections of the states", "program": "our DFT code", "known_error": "In our tests on 61 crystals, our DFT code and VASP agreed within 0.05 eV on a centre and 1 point on a share nine times in ten, but another choice of orbitals often changes a share by 10 to 60% of itself, and typically moves a centre by 0.1 eV, or by 0.3 for an early metal's d and 0.7 for a metal's p."}, "notes": ["Our DFT code projects the states on free atoms' orbitals, made orthogonal by Löwdin's method, and our own script averages over energy, so counts and shares are approximate.", "A shell's centre is the mean energy of the middle 80% of its filled states, over all its element's atoms, and its marks are the means around their 10% and 90% points. Its count includes its share of the bonds, so a formally empty shell has one too.", "Energies are from the valence-band top, and states are counted down to −17 eV. A shell may have gaps between its marks, so its centre is a mean and needn't be a level. Weight in a distant band can pull a mark far out, and the centre too.", "The shares of the highest filled and the lowest empty state are means over any states that are degenerate with them. Those within 0.3 eV can differ, since a flatter band nearby can outweigh that state.", "The rest of the states lies in shells that aren't named, such as most elements' outer s, or in no orbital, as between the atoms. Most metals' empty p shells aren't projected on, so their neighbours' counts and shares take in part of that weight.", "These states are calculated without spin–orbit coupling, which would split In 5p and Te 5p.", "The remaining notes are on the crystal's structure and ground state.", "Without a U, the gap in r²SCAN+rVV10 of a compound with moments on an open d shell can be several times too narrow.", "r²SCAN+rVV10 can choose the wrong magnetic order, or give one to a crystal that really has none."], "caution": "The crystal's structure or ground state is in some doubt; see the notes after the results.", "structure": {"cell": {"a": 4.322, "c": 14.255}, "sites": [["In", "2d", "1/3", "2/3", 0.2863], ["V", "1a", 0, 0, 0], ["Te", "2d", "1/3", "2/3", 0.0948], ["Te", "2d", "1/3", "2/3", 0.6187]], "relaxed_in": "r²SCAN+rVV10", "starting_structure": "a calculated one, made by putting other elements into a structure from the Materials Project or the Crystallography Open Database and relaxing it with the learned potential PET-OMat"}, "values": {"filled_shells": {"In 5s": {"electrons_per_atom": 1.1, "centre_eV": -6.58, "lower_mark_eV": -11.8, "upper_mark_eV": -3.8}, "In 5p": {"electrons_per_atom": 1.7, "centre_eV": null, "lower_mark_eV": null, "upper_mark_eV": -2.1}, "V 3d": {"electrons_per_atom": 3.8, "centre_eV": -0.78, "lower_mark_eV": -3.0, "upper_mark_eV": -0.1}, "Te 5s": {"electrons_per_atom": 1.7, "centre_eV": -11.43, "lower_mark_eV": -12.3, "upper_mark_eV": -8.3}, "Te 5p": {"electrons_per_atom": 4.4, "centre_eV": -2.88, "lower_mark_eV": -5.4, "upper_mark_eV": -1.5}}, "shares_within_0.3_eV_of_the_valence_band_top_percent": {"V 3d": 83, "Te 5p": 13, "In 5s": 1, "In 5p": 1, "Te 5s": 1, "the rest": 2}, "shares_within_0.3_eV_of_the_conduction_band_bottom_percent": {"Te 5p": 38, "In 5s": 35, "V 3d": 9, "In 5p": 5, "Te 5s": 4, "the rest": 8}, "shares_of_the_highest_filled_state_percent": {"V 3d": 66, "Te 5p": 29, "In 5p": 1, "the rest": 2}, "shares_of_the_lowest_empty_state_percent": {"In 5s": 36, "Te 5p": 20, "Te 5s": 16, "V 3d": 14, "In 5p": 8, "the rest": 5}}, "ground_state": {"method": "r²SCAN+rVV10", "program": "our DFT code", "energy_above_hull_meV_per_atom": 0, "magnetic_order": "antiferromagnetic", "kind_of_order_is_decided_in_this_method": false}, "notes_on_the_results": {"notes": ["Part of In 5p lies far down, among the s bands, which pull its lower mark down to −11.7 eV, and can pull its centre too, which comes out at −5.08 eV, so neither is given as a value.", "The remaining notes are on the crystal's structure and ground state.", "The magnetic order is undecided, since the lowest states are too close to rank with confidence.", "The gap depends on the order: in r²SCAN+rVV10 and on the same k-points, another state, with a net moment of 3.0 μB per formula unit, has a gap that is 0.20 eV narrower."]}, "run_times": {"this_property": ["Our DFT code, r²SCAN+rVV10 single point with density of states (14 atoms, 192 k-points, 675-point k-mesh for the density of states, spin-polarised): 47 s on 16 vCPUs (AMD EPYC)."]}}